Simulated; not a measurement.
{"formula": "Fr2NiCl4", "space_group": "I4/mmm", "property": "magnetic ground state among collinear orders", "method": {"name": "r²SCAN+U+rVV10 (U = 2.4 eV on Ni)", "program": "dft", "known_error": "On oxides and halides with a U in our tests, it told rightly whether a magnet has a net moment or is an antiferromagnet in 158 of 184, missed measured ordered moments by 0.3 μB on average, and gave an order to 10 of 11 that really have none."}, "notes": ["The moments are spins alone, and a site's is that within a sphere whose radius is about 0.4 of its atom's shortest bond.", "The values with spin–orbit coupling rest on a further run, with no atom moved and the spins started along c. All the others leave it out.", "Nearly all the compounds of Fr from which the hull is built are copies of like elements' compounds, so a missing competing phase is likelier than usual.", "In our tests on five chlorides and bromides, the gap in r²SCAN with a U was up to 1.5 eV too narrow."], "caution": "Some of these results are doubtful; see the notes after them.", "values": {"magnetic_order": "antiferromagnetic", "kind_of_order_is_decided_in_this_method": true, "net_moment_μB_per_formula_unit": 0.0, "site_moments_μB": {"Ni": [1.67, -1.67]}, "with_spin_orbit": {"sizes_of_spin_moments_μB": {"Ni": 1.67}}, "without_it_on_the_same_k_points": {"sizes_of_spin_moments_μB": {"Ni": 1.67}}, "list_of_orders": [{"order": "the ground state's order (spins opposed in all of the Ni–Ni pairs at 5.04 Å and half at 9.13 Å)", "energy_meV_per_magnetic_atom": -77}, {"order": "spins opposed in half of the Ni–Ni pairs at 5.04 Å and half at 9.13 Å", "energy_meV_per_magnetic_atom": -40}, {"order": "spins opposed in none of the Ni–Ni pairs at 5.04 Å and all at 9.13 Å", "energy_meV_per_magnetic_atom": -0.1}, {"order": "parallel spins", "energy_meV_per_magnetic_atom": 0}]}, "structure": {"cell": {"a": 5.025, "c": 16.814}, "sites": [["Fr", "4e", 0, 0, 0.3533], ["Ni", "2a", 0, 0, 0], ["Cl", "4c", 0, 0.5, 0], ["Cl", "4e", 0, 0, 0.1409]], "relaxed_in": "r²SCAN+U+rVV10 (U = 2.4 eV on Ni)", "starting_structure": "a guess, made by putting other elements into another crystal's structure, with its cell estimated from like compounds, by learned potentials and a fit to DFT's volumes"}, "ground_state": {"method": "r²SCAN+U+rVV10", "program": "dft", "energy_above_hull_meV_per_atom": 41}, "notes_on_the_results": {"notes": ["By their coarse meshes of k-points, the list's energies can be several meV off.", "Spins are opposed in all of the Ni–Ni pairs at 5.03 Å and in none at 7.11 Å. The spins form alternating (110) layers, 3.6 Å apart. The pairs that Cl bridges at over 140° are Ni–Cl–Ni at 5.03 Å (180°), all opposed.", "This is the lowest state found from five collinear starts. The list's distances and energies, per Ni, are from rougher runs with fewer k-points, on the structure relaxed from parallel spins. With the two compared states relaxed and with the full k-points, this state lies 78 meV per Ni below parallel spins. The list leaves out the state without moments, which lies at +1640."]}}